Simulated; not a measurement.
{"formula": "Mo6AlSi", "space_group": "Pm-3", "property": "orbital make-up of the electronic states", "method": {"name": "r²SCAN, with Löwdin's projections of the states", "program": "our DFT code", "known_error": "In our tests on 61 crystals, our DFT code and VASP agreed within 0.05 eV on a centre and 1 point on a share nine times in ten, but another choice of orbitals often changes a share by 10 to 60% of itself, and typically moves a centre by 0.1 eV, or by 0.3 for an early metal's d and 0.7 for a metal's p."}, "notes": ["Our DFT code projects the states on free atoms' orbitals, made orthogonal by Löwdin's method, and our own script averages over energy, so counts and shares are approximate.", "A shell's centre is the mean energy of the middle 80% of its filled states, over all its element's atoms, and its marks are the means around their 10% and 90% points. Its count includes its share of the bonds, so a formally empty shell has one too.", "Energies are from the Fermi level, and states are counted down to −17 eV. A shell may have gaps between its marks, so its centre is a mean and needn't be a level. Weight in a distant band can pull a mark far out, and the centre too.", "Densities of states are of both spins, and are converged to about 5%, except beside narrow peaks and in dips. Those at the Fermi level are averaged over about 0.1 eV, so beside a steep edge they take in its tail.", "The rest of the states lies in shells that aren't named, such as most elements' outer s, or in no orbital, as between the atoms. Most metals' empty p shells aren't projected on, so their neighbours' counts and shares take in part of that weight."], "structure": {"cell": {"a": 4.916}, "sites": [["Mo", "6f", 0.2519, 0, 0.5], ["Al", "1a", 0, 0, 0], ["Si", "1b", 0.5, 0.5, 0.5]], "relaxed_in": "r²SCAN", "starting_structure": "a calculated one from the Materials Project"}, "values": {"filled_shells": {"Mo 4d": {"electrons_per_atom": 5.3, "centre_eV": -2.9, "lower_mark_eV": -5.2, "upper_mark_eV": -1.0}, "Al 3p": {"electrons_per_atom": 2.2, "centre_eV": -3.37, "lower_mark_eV": -5.5, "upper_mark_eV": -1.2}, "Si 3p": {"electrons_per_atom": 2.8, "centre_eV": -4.25, "lower_mark_eV": -5.7, "upper_mark_eV": -1.6}}, "states_at_the_fermi_level_per_eV_per_atom": 0.48, "mean_states_per_eV_per_atom_in_ranges_from_the_fermi_level": {"−1.5 to 0 eV": 0.65, "−0.3 to 0 eV": 0.47, "0 to 0.3 eV": 0.46, "0 to 1.5 eV": 0.61}, "shares_at_the_fermi_level_percent": {"Mo 4d": 87, "Al 3p": 4, "Si 3p": 4, "the rest": 6}, "states_at_the_fermi_level_per_eV_per_atom_of_its_element": {"Mo 4d": 0.55, "Al 3p": 0.14, "Si 3p": 0.13}}, "ground_state": {"method": "r²SCAN", "program": "our DFT code", "energy_above_hull_meV_per_atom": 0, "magnetic_order": "none"}, "notes_on_the_results": {"notes": ["Within 1.5 eV of the Fermi level the density of states, per eV and atom and averaged over about 0.1 eV, is highest (1.41) at −1.35 eV. It stays above half of that from −2.12 to −1.02 eV, which reaches beyond those 1.5 eV. Within 1.5 eV of the Fermi level it is lowest (0.26) at −0.75 eV."]}, "run_times": {"this_property": ["Our DFT code, r²SCAN single point with density of states (8 atoms, 7×7×7 k-mesh, 14×14×14 k-mesh for the density of states): 20 s on 4 vCPUs (AMD EPYC)."]}}